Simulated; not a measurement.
{"formula": "PdIBr", "space_group": "P2_1/c", "property": "spin–orbit splittings at the band edges", "method": {"name": "r²SCAN with spin–orbit coupling", "program": "dft", "known_error": "In our tests on 11 semiconductors with no atom heavier than tellurium, r²SCAN's split-off energies were typically 5% under the measured ones (in Carrier and Wei, arXiv:cond-mat/0403409), while its gaps are usually too narrow, and its spin splittings have had only one test against measurement (Sakano et al., arXiv:1205.3005)."}, "notes": ["The bands, and so the gap, were made self-consistent with spin–orbit coupling, with no atom moved.", "The crystal has an inversion, which with time reversal keeps every level twofold, so no band's spins are split.", "Coordinates of k are in the reciprocal axes of the conventional cell."], "caution": "The crystal's structure or ground state is in some doubt; see the notes after the results.", "structure": {"cell": {"a": 6.46, "b": 8.271, "c": 6.687, "beta": 104.82}, "sites": [["Pd", "4e", 0.2349, 0.1221, -0.0007], ["I", "4e", 0.4673, 0.1593, 0.7366], ["Br", "4e", 0.0109, 0.5872, 0.2715]], "relaxed_in": "r²SCAN+rVV10", "starting_structure": "a calculated one from the Open Quantum Materials Database"}, "values": {"r²SCAN_gap_without_the_coupling_eV": 0.82, "r²SCAN_gap_with_the_coupling_eV": 0.81, "valence_top_at": "zone-boundary point k = (0.5, 0, 0)", "conduction_bottom_at": "zone-boundary point k = (0.5, 0, 0)", "valence_spin_splitting_meV": 0, "valence_spin_splitting_coefficient_α_eV_Å": 0, "conduction_spin_splitting_meV": 0, "conduction_spin_splitting_coefficient_α_eV_Å": 0}, "ground_state": {"method": "r²SCAN+rVV10", "program": "dft", "energy_above_hull_meV_per_atom": 0, "magnetic_order": "none"}, "notes_on_the_results": {"notes": ["Without the coupling, neither edge is a threefold level that lies clear of the other bands, so no split-off energy is given.", "The remaining notes are on the crystal's structure and ground state.", "In our tests on compounds of Rh, Ir, Pd, Pt or Au with oxygen or a halogen, so narrow a gap in r²SCAN+rVV10 was typically 45 to 65% narrower than HSE06's, which may itself be too wide."]}, "run_times": {"this_property": ["r²SCAN single point, 2 runs (12 atoms): 11 s (36 k-points) and 23 s (120 k-points) on 4 vCPUs (Intel Xeon).", "r²SCAN single point with band energies, 2 runs (12 atoms, 72 k-points): 9 s (bands at 44 k-points) and 21 s (bands at 133 k-points) on 16 vCPUs (Intel Xeon).", "r²SCAN+SOC single point with band energies (12 atoms, 48 k-points, with a search for the band edges over many further k-points): 27 s on 16 vCPUs (Intel Xeon).", "Together these used 17 vCPU-minutes."]}}